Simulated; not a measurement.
{"formula": "FeRh2Se4", "space_group": "C2/m", "property": "band gap and magnetic moments under pressure", "method": {"name": "r²SCAN, from cells of slightly less and more volume with the shape and atoms relaxed, at 0 K", "program": "dft", "known_error": "In our tests of r²SCAN on nine mostly stiff crystals without moments, the gap's dE/d ln V was on average 1.0 eV from the measured one and its dE/dP 7 meV per GPa, though a soft crystal's error per GPa can be many times that, and those tests say nothing of a magnet's slopes."}, "notes": ["The remaining notes are on the crystal's structure and ground state.", "A non-collinear magnetic order, of which none was calculated, may be lower.", "r²SCAN's large moments can open a gap in a chalcogenide or pnictide of Fe, Co or Ni that is really a metal, as FeSe is, though a real gap may also be over twice as wide.", "r²SCAN can choose the wrong magnetic order, or give one to a crystal that really has none."], "values": {"gap_slope_with_pressure_meV_per_GPa": null, "gap_slope_with_log_volume_eV": null, "least_direct_gap_slope_with_log_volume_eV": null, "log_moment_slope_with_log_volume": 0.34, "hydrostatic_bulk_modulus_GPa": 76.3}, "structure": {"cell": {"a": 12.927, "b": 3.718, "c": 6.471, "beta": 120.75}, "sites": [["Fe", "2a", 0, 0, 0], ["Rh", "4i", 0.2559, 0, 0.2649], ["Se", "4i", 0.1328, 0, 0.4598], ["Se", "4i", 0.3676, 0, 0.0354]], "relaxed_in": "r²SCAN", "starting_structure": "a calculated one from the Materials Project"}, "ground_state": {"method": "r²SCAN", "program": "dft", "energy_above_hull_meV_per_atom": 41, "band_gap_eV": 0.07, "magnetic_order": "antiferromagnetic"}, "notes_on_the_results": {"notes": ["With 1% less and more volume (steps of 0.01 in ln V), and the shape and atoms relaxed, in the same magnetic order, the pressure changes by +0.78 and −0.74 GPa, which is a bulk modulus of 76.3 GPa. Each 1% of volume changes a by 0.56%, b by 0.14% and c by 0.25%, and the angles too.", "The r²SCAN gap falls under 0.05 eV, which counts as none, when squeezed, so no slope is given. From the squeezed cell to the stretched one, the conduction bands begin 0.027, 0.065 and 0.102 eV above the top of the valence bands.", "The integral of the spin density's size, which is 0.54 μB per atom, changes by −0.35% when squeezed and by +0.33% when stretched, so d ln m/d ln V is 0.34."]}, "run_times": {"this_property": ["r²SCAN relaxation in a fixed cell, 7 runs (14 atoms, 150 k-points, spin-polarised): from 16 s (1 step) to 35 s (4 steps) on 16 vCPUs (AMD EPYC), summing to 3.0 min.", "r²SCAN single point with band energies, 3 runs (14 atoms, 150 k-points, bands at 162 k-points, spin-polarised): 29 to 32 s each on 16 vCPUs (AMD EPYC), summing to 91 s.", "Together these used 73 vCPU-minutes."]}}